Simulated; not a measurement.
{"what": "the O 1s XPS line at a defect", "defect": "La in place of Si", "place": "3.9 Å from the electrode's outer plane at interface 1, in the amorphous SiO₂", "stack": "amorphous SiO₂ between Mo(110) electrodes with 1.8 more O per nm²", "series": ["XPS lines: Impurities in place of the oxide's cation at interface 1, in a stack of amorphous SiO₂ between Mo(110) electrodes with 1.8 more O per nm², by the element", "XPS lines: La in place of the oxide's cation at the interface, for amorphous SiO₂ between electrodes, by the electrode"], "model": "The clean cell has 210 atoms and an area of 112 Å², with sides of 10.3 and 10.9 Å. It repeats the electrode and the oxide with no vacuum, so it's a shorted capacitor with two interfaces, whose outer planes of metal are 19.5 Å apart. The electrode is 5 atomic planes of bcc Mo(110). It has r²SCAN's lattice. The oxide has 2 O atoms beyond its formula for each interface. The learned potential PET-MAD melted the oxide and cooled it over 19 ps to its bulk's density, with springs that kept the electrode whole, the silica fully bonded and the layers from mixing. r²SCAN took the lowest of 2 such stacks, tried 14 local disturbances on it (none of the last round lowered it by over 0.06 eV), and relaxed its atoms and period. It is one model, and a real interface has many structures. A barrier comes from a straight line through the oxide's inner potentials, extended towards the metal, though in a glass they can bend. ", "method": "XPS binding energies by ΔSCF in VASP 6.6.1, with plane waves to 420 eV and PAW potentials, in the meta-GGA r²SCAN, the meta-GGA LAK and the GGA PBEsol, each self-consistent. A binding energy is the total energy with one core electron taken from one atom, less the ground state's, with the atoms held. The valence electrons relax about the hole. The hole is spherical and has no spin, and the other core electrons are frozen, so there are no multiplets, spin–orbit splittings, satellites or widths. The structures were relaxed beforehand in our DFT code's r²SCAN. The runs have the one k-point (¼, ¼, 0), 0.2 eV of Gaussian smearing and no spin. The electron goes to the Fermi level, so the cell stays neutral. The hole's periodic images are removed by this study's own model of a Gaussian charge between grounded plates, with the oxide's calculated optical permittivity. The metal's electrons screen the hole, partly on its own atom, whose gain is counted in the bands within about 1 eV of the Fermi level. Holes are made only in the metal and within about 5.5 Å of it, since in so small a cell a further one and its images can pull the oxide's conduction band down to the Fermi level. The defect has the lowest form that a search found near its site, from starts that were built by rule or proposed by learned potentials. It's named as it was built, and its bonds show what it became. Only a few of the added and near atoms have a hole. Most near ones were picked for a bond to an added atom or for the largest change of their potential in our DFT code, so they aren't typical. The Fermi level sets its charge. Its own images are removed by that model too, with the static permittivity and a charge that is fitted to the far atoms' levels. The PAW files are La, Mo_sv, O and Si_GW. Where mixing didn't settle, a run went on by direct minimisation, and any error from FEXCP is that first try's.", "known_errors": "Against measurements, this study's HSE06 values (r²SCAN's at metals) were off on average by 0.32 eV (28.4%) in 55 shifts of atoms at interfaces or defects (with the right sign in 50 of the 51 of 0.3 eV or more), 0.33 eV (12.1%) in 16 shifts between layers (with the right sign in 16 of the 16 of 0.3 eV or more) and 0.42 eV (42% of a typical shift of 1 eV) in 38 lines counted from another element's or from a metal's Fermi level. Our marks are 25% with nine right signs in ten for each of the first two groups, and 0.5 eV for the third. By those, the first misses. Without GeO₂'s values, whose miss led us to change Ge's PAW file, the first group was 0.29 eV (26.6%) off, and the first misses. 49 more measured values have no calculated one. A measured peak's assignment to a bonding is itself often inferred, and some were measured on another shell, as Ga's and Ge's 3d. Of the shifts in the first two groups, O's 12 were 0.50 eV (32.1%) off. As a test of the frozen core, HSE06's shifts between gas molecules were set against all-electron ΔSCF in PySCF: O 1s was, on average over 15 shifts, 0.02 eV (1%) off. The oxide's binding energies include this model's interface dipole, and are probably too high: against 18 measurements, such stacks' barriers for electrons in our DFT code's HSE06 were 0.8 eV off on average (25%) with oxidised interfaces and 1.3 eV (42%) with stoichiometric ones, mostly too low. In r²SCAN, in two stacks on Ru, a 4 × 4 mesh of k-points lowered the metal's line by 0.12 to 0.13 eV, which can be most of a metal atom's shift, and six of the oxide's by up to 0.06 eV (6% of a shift of 1 eV). In four stacks, twice the area moved eight of the oxide's lines by −0.07 to +0.12 eV. It raised most those whose hole draws part of an electron into the oxide, as happens where the barrier is low. ", "notes": ["With the defect, La211 lies 1.7 Å from the site of Si175, on which it was put; 5 bonds beyond the defect's own atoms have formed or broken, so the changes include a rearrangement of the stack.", "No hole was made on La, as in tests that pulled its empty 4f shell under the filled levels, and didn't converge."], "conventions": "A shift is positive where the binding energy is higher, and counts from a layer's mean line in the clean stack: O 1s from that of the amorphous SiO₂. A mean line is that of the layer's regular inner atoms, with their mean initial state and the mean screening of up to three of them. In the oxide they are those 3 to 5.5 Å from the metal, which screens them more than it would a thick film, and so unevenly that this zero is uncertain by a few tenths of an eV. A shift's initial-state part is that of the core's Kohn–Sham level in the ground state, and its final-state part is the rest, which comes from how the hole is screened. Each binding energy is calculated as a difference from the same line in a gas, and put on an absolute scale by the measured O 1s at 539.9 eV in H₂O (as given in Huang, J. Chem. Theory Comput., 20, 7990, 2024). A shift uses no measured value. Bader charges are our DFT code's, in r²SCAN, without the hole. Atoms keep their numbers in the clean stack. A depth counts from the plane that divides two layers, which an interface's own atoms can lie on either side of. Added atoms follow the last. A change is an atom's binding energy with the defect, less its own in the clean stack. Places in Å count from the defect's centre, with z across the layers.", "mean_lines_of_the_clean_stack": [{"line": "O 1s", "layer": "amorphous SiO₂", "inner_atoms": 30, "of_which_a_hole_counts_in_the_mean": 3, "shift_eV": "the zero", "O 1s binding energy from the Fermi level, eV": {"r²SCAN": 532.41, "LAK": 532.46, "PBEsol": 532.4}, "standard_deviation_of_their_initial_state_shifts_in_PBEsol_eV": 0.21, "part of the line that is screening by the other layers, in the continuum model, eV": -0.65}], "the_same_atoms_in_the_clean_stack": [{"atom": "O190", "place": "3.3 Å into the amorphous SiO₂ from the electrode's outer plane at interface 1", "bonds_angstrom": {"Si175": 1.626, "Si161": 1.663}, "bond_angles_degrees": [123], "bader_charge": -1.67, "O 1s shift, eV": {"r²SCAN": -0.22, "LAK": -0.24, "PBEsol": -0.22}, "parts_of_PBEsol's_shift_eV": {"initial_state": 0.36, "final_state": -0.58}, "O 1s binding energy from the Fermi level, eV": {"r²SCAN": 532.19, "LAK": 532.22, "PBEsol": 532.19}, "its_gain_of_electrons_with_the_hole_in_r²SCAN": 0.0}], "with_the_defect": [{"place": "3.9 Å into the amorphous SiO₂ from the electrode's outer plane at interface 1", "new_bonds_angstrom": {"Mo7–O154": 2.27, "Mo11–O122": 2.47, "Mo76–O193": 2.06, "O106–Si171": 1.62, "O106–La211": 2.7, "O108–La211": 2.2, "O139–La211": 2.97, "O190–La211": 2.24, "O191–La211": 2.26, "O193–La211": 2.74}, "broken_bonds_angstrom": {"O108–Si171": 3.45}, "atoms_with_a_hole": [{"atom": "O190", "which": "bonded to the added La", "place": "3.5 Å into the amorphous SiO₂ from the electrode's outer plane at interface 1", "bonds_angstrom": {"Si161": 1.57, "La211": 2.242}, "bond_angles_degrees": [120], "bader_charge": -1.52, "O 1s shift, eV": {"r²SCAN": -2.71, "LAK": -2.78, "PBEsol": -2.55}, "parts_of_PBEsol's_shift_eV": {"initial_state": -1.41, "final_state": -1.14}, "O 1s binding energy from the Fermi level, eV": {"r²SCAN": 529.7, "LAK": 529.68, "PBEsol": 529.86}, "its_gain_of_electrons_with_the_hole_in_r²SCAN": -0.01, "change_eV": {"r²SCAN": -2.49, "LAK": -2.54, "PBEsol": -2.33}, "parts_of_PBEsol's_change_eV": {"initial_state": -1.77, "final_state": -0.56}}], "near_atoms_angstrom": {"La211": [0.0, 0.0, 0.0], "O108": [-0.66, 0.35, 2.07], "O190": [-0.61, 2.12, -0.4], "O191": [2.07, 0.84, 0.28], "O106": [1.69, -1.26, 1.68], "O193": [0.86, -0.4, -2.57], "O139": [-2.11, -1.92, 0.81], "Si150": [2.88, -0.29, 1.02], "Si161": [-1.35, 2.48, -1.74], "O185": [-3.6, 0.17, 0.14], "Si116": [-0.66, 1.1, 3.45], "O201": [-0.17, -3.65, 0.64], "O152": [3.5, -1.28, -0.1], "Mo72": [-0.24, 0.97, -3.77], "Si96": [-3.59, -1.23, 0.94], "Si171": [1.47, -2.2, 2.98], "O110": [-3.01, 2.18, -1.48]}, "PBEsol's initial-state changes of the near atoms' lines, with no hole, eV": {"O108 1s": -1.64, "O190 1s": -1.77, "O191 1s": -1.63, "O106 1s": 0.35, "O193 1s": 0.36, "O139 1s": 0.41, "Si150 2p": -0.97, "Si161 2p": -0.61, "O185 1s": 0.16, "Si116 2p": -1.05, "O201 1s": 0.38, "O152 1s": -0.4, "Mo72 3d": 0.01, "Si96 2p": 0.24, "Si171 2p": -0.16, "O110 1s": -0.02}}], "median minutes for one hole on 32 CPUs, with each functional starting from the last one's orbitals": {"PBEsol": 9.1, "r²SCAN": 6.0, "LAK": 6.0}, "run_times": ["single points of the ground state in VASP, in PBEsol, then r²SCAN, then LAK, 2 runs (210 atoms): 1,301 to 1,381 s each on 32 vCPUs (AMD EPYC).", "single points with a core hole in VASP, in PBEsol, then r²SCAN, then LAK, 5 runs (210 atoms): 869 to 1,585 s each on 32 vCPUs (AMD EPYC, Intel Xeon)."]}